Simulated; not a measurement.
{"series": "The extrinsic stacking fault on (0 0 0 1) in hexagonal-diamond crystals", "what_changes": "the crystal", "about": "These values are gathered from the members' own records, and the series may have further members that aren't given here. A pair of members is compared in the methods that have both. The methods disagree on it if two put it in opposite orders, each by more than any stated margin, and it's otherwise too close to tell if one is within that margin. Signs are counted likewise. A percentage is null where the mean size is within the margin. Agreement between methods doesn't show that they're right.", "quantities": [{"quantity": "the fault's energy, in mJ/m²", "methods_and_checks": ["r²SCAN relaxed a member in the DFT code, with plane waves and PAW, and any other functional is a single point on that structure, scaled to its own volume but for HSE06 and TASK. Against measured intrinsic, I2 and single Shockley faults in 20 semiconductors, the median error was 10% (6 mJ/m²) in r²SCAN, 11% in HSE06, 18% in PBEsol and 29% in LDA. r²SCAN missed by a factor of 1.7 to 4.6 in ZnO, where it was low, and in GaN, InN, BeO, ZnS and ZnSe, where it was high. Other stackings' energies weren't checked."], "members": [{"member": "Si", "r2SCAN": -107.0, "HSE06": -101.0, "PBEsol": -83.9, "LDA": -88.1}, {"member": "Ge", "r2SCAN": -125.0, "HSE06": -112.0, "PBEsol": -114.0, "LDA": -118.0}], "agreement": {"margin": 2.0, "all methods": {"on_each_member's_sign": {"agree": 2, "disagree": 0}, "on_each_pair's_order": {"agree": 1, "disagree": 0}}, "HSE06 against r2SCAN": {"on_each_member's_sign": {"agree": 2, "disagree": 0}, "on_each_pair's_order": {"agree": 1, "disagree": 0}, "mean_difference": 9.5, "mean_absolute_difference_as_percent_of_the_mean_size": 8.2, "mean_absolute_difference_in_changes_between_members_as_percent_of_their_mean_size": 38.9}, "PBEsol against r2SCAN": {"on_each_member's_sign": {"agree": 2, "disagree": 0}, "on_each_pair's_order": {"agree": 1, "disagree": 0}, "mean_difference": 17.0, "mean_absolute_difference_as_percent_of_the_mean_size": 14.7, "mean_absolute_difference_in_changes_between_members_as_percent_of_their_mean_size": 67.2}, "LDA against r2SCAN": {"on_each_member's_sign": {"agree": 2, "disagree": 0}, "on_each_pair's_order": {"agree": 1, "disagree": 0}, "mean_difference": 13.0, "mean_absolute_difference_as_percent_of_the_mean_size": 11.2, "mean_absolute_difference_in_changes_between_members_as_percent_of_their_mean_size": 66.1}}}, {"quantity": "the narrowing of the gap in the repeated cell, in eV", "methods_and_checks": ["Repeating the fault confines an edge that it doesn't bind, which lessens a narrowing or makes it negative. A lone fault has no such part. r²SCAN relaxed a member in the DFT code, with plane waves and PAW, and any other functional is a single point on that structure, scaled to its own volume but for HSE06 and TASK. Against 12 measured falls of an exciton's energy at stacking faults, HSE06's narrowing had a median error of 23% (0.03 eV). It was within 15% for six of seven faults in 4H-SiC and 78% too large for the (4,1) fault, and 31 to 52% too small in GaN, ZnO and GaAs. Other boundaries' levels weren't checked. Cells half as long again moved five narrowings by 0.02 eV (14%) on average, and more than doubled 3C-SiC's, which is polar."], "members": [{"member": "Si", "HSE06": -0.023, "r2SCAN": -0.023, "TASK": -0.025}, {"member": "Ge", "HSE06": -0.029, "r2SCAN": -0.028, "TASK": -0.029}], "agreement": {"margin": 0.01, "all methods": {"on_each_member's_sign": {"agree": 2, "disagree": 0}, "on_each_pair's_order": {"agree": 0, "disagree": 0, "too_close_to_tell": 1}}, "r2SCAN against HSE06": {"on_each_member's_sign": {"agree": 2, "disagree": 0}, "on_each_pair's_order": {"agree": 0, "disagree": 0, "too_close_to_tell": 1}, "mean_difference": 0.0005, "mean_absolute_difference_as_percent_of_the_mean_size": 1.9, "mean_absolute_difference_in_changes_between_members_as_percent_of_their_mean_size": null}, "TASK against HSE06": {"on_each_member's_sign": {"agree": 2, "disagree": 0}, "on_each_pair's_order": {"agree": 0, "disagree": 0, "too_close_to_tell": 1}, "mean_difference": -0.001, "mean_absolute_difference_as_percent_of_the_mean_size": 3.8, "mean_absolute_difference_in_changes_between_members_as_percent_of_their_mean_size": null}}}]}